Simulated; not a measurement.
{"title": "The residual resistivity of RuAl (CsCl type) with Pt on sites of Ru, 11.8 for each 100 of all its sites, which is 24% of its Ru sites", "composition, at.%": {"Ru": 38.2, "Al": 50.0, "Pt": 11.8}, "the perfect crystal": "RuAl (CsCl type), Pm-3m (221)", "series": ["The residual resistivity of RuAl (CsCl type) with Pt on sites of Ru", "The residual resistivity of RuAl (CsCl type) with defects, about 12 for each 100 of all the crystal's sites", "The residual resistivity of aluminides with Pt on sites of the other element, about 12 for each 100 of all the crystal's sites"], "method": "The Kubo–Greenwood formula, summed by our own script on the levels and velocities of plane-wave PAW DFT in VASP 6.6.1, in r²SCAN, PBEsol and LDA, all on structures that PBEsol relaxed at 400 eV on 2×2×2 k-points. Each method has one self-consistent run on each cell, on 8 other inequivalent k-points, at 400 eV, with a Gaussian smearing of 0.1 eV and the PBE PAW datasets Al, Ru and Pt. The runs have no spin, and no moments were tried. A periodic cell conducts perfectly by itself, so each one's conductivity, as a mean over directions, was summed with an added scattering rate η of 0.1 to 0.5 eV (a Lorentzian's half width), and fitted to 1/(ρ + aη) + cη. The result is the cells' mean ρ, and the extrapolation is our own. The atoms are at rest, so it leaves out phonons, as well as grain boundaries, surfaces, spin–orbit coupling and localisation beyond the cell.", "structures found by": "Three supercells of different shapes each had 106 Ru and 106 Al sites. In each, 25 random Ru atoms were replaced by Pt. Each cell was shaken and relaxed on the learned potential PET-MAD, and PBEsol then relaxed its atoms and its cell. The disorder is frozen in, and wasn't annealed. We didn't calculate whether the crystal would hold so much, or would hold it in this form, so a real film may instead have other defects, clusters or a second phase.", "our tests": "We compared about 680 of our results with about 3 defects for each 100 sites, in PBEsol, with the dilute limit by another method and program, which they needn't match exactly. In hosts with ample carriers, about 530 defects with no spin gave a median of 0.99 times that limit, with four fifths between 0.78 and 1.22 times, and all between 0.3 and 2.5. Another 70 weak scatterers, whose limit is under 5 µΩ·cm, gave 0.8 to 2.3 times, and 34 that were run with spin 0.2 to 1.9. In semimetals and other hosts with few carriers, 46 gave 0.1 to 3.3 times. That leaves out the cases that we call unresolved and ten whose guests lay in another place, and no larger amount was compared. The functionals share these errors, so their spread is no bound on them.", "lab check": "This method narrowly passed its lab check on crystals. r²SCAN (or PBEsol, for three with moments) was off by a factor of 1.32 on average, where our limit for passing is 1.35, against the measured residual resistivities of 21 crystals with 2 to 26% of vacancies or solutes. It gave 0.6 to 1.3 times the measured value, but 3.5 times for one nitride whose perfect crystal is unstable. It put in the right order all ten pairs that differ only in amount, and whose measured values differ by over 20%. None had interstitials or exchanged atoms, and none was of NiAl, TiN, Ru, Mo, Rh or Ir.", "results": {"r²SCAN": {"the residual resistivity, in µΩ·cm": 13.6, "the same from each cell alone, µΩ·cm": [12.9, 17.3, 10.8], "the same from η of 0.2 to 0.6 eV, µΩ·cm": 15.2, "the same for the perfect crystal, which should give zero, µΩ·cm": 0.2, "states at the Fermi level, per eV and atom": 0.48, "the perfect crystal's states there": 0.78}, "PBEsol": {"the residual resistivity, in µΩ·cm": 14.0, "the same from each cell alone, µΩ·cm": [13.2, 16.8, 11.9], "the same from η of 0.2 to 0.6 eV, µΩ·cm": 15.6, "the same for the perfect crystal, which should give zero, µΩ·cm": 0.2, "states at the Fermi level, per eV and atom": 0.53, "the perfect crystal's states there": 0.81}, "LDA": {"the residual resistivity, in µΩ·cm": 14.0, "the same from each cell alone, µΩ·cm": [13.2, 16.8, 12.0], "the same from η of 0.2 to 0.6 eV, µΩ·cm": 15.6, "the same for the perfect crystal, which should give zero, µΩ·cm": 0.2, "states at the Fermi level, per eV and atom": 0.52, "the perfect crystal's states there": 0.81}}, "the methods' range, as % of their mean": 3, "the resistivity over the number of defects for each 100 of all the sites, µΩ·cm": {"r²SCAN": 1.2, "PBEsol": 1.2, "LDA": 1.2}, "the relaxed cells, in PBEsol": {"density, g/cm³": 9.36, "the perfect crystal's density, g/cm³": 8.06, "swelling over the perfect crystal with as many sites, % by volume (unsure by 0.5 points or more)": 1.0, "the largest principal strain of any cell against the perfect crystal, at equal volumes, % (unsure by up to 2 points)": 0.2, "rms move of the atoms from their sites, Å": 0.06, "shortest and typical distance from an atom of the first element to the nearest of the second, Å": {"Pt–Pt": [2.94, 2.98], "Pt–Ru": [2.92, 2.95], "Pt–Al": [2.55, 2.59], "Ru–Ru": [2.94, 2.98], "Ru–Al": [2.5, 2.54], "Al–Al": [2.79, 2.9]}}, "the first cell": {"vectors, Å": [[0.003, -11.954, 5.971], [2.991, -5.971, -11.93], [14.951, 2.984, 2.982]], "atoms, Å": [["Al", 4.53, -10.49, -7.51], ["Al", 4.53, -16.44, -4.47], ["Al", 4.57, -13.42, -4.46], ["Al", 4.5, -13.38, -1.48], ["Al", 4.51, -10.45, -4.39], ["Al", 4.5, -10.47, -1.48], ["Al", 4.45, -10.44, 1.46], ["Al", 4.42, -10.45, 4.48], ["Al", 4.5, -7.47, -7.51], ["Al", 4.5, -7.53, -4.4], ["Al", 4.54, -7.51, -1.45], ["Al", 4.44, -7.51, 1.46], ["Al", 4.42, -7.48, 4.47], ["Al", 4.49, -4.49, -7.5], ["Al", 4.52, -4.46, -4.42], ["Al", 4.53, -4.51, -1.46], ["Al", 4.42, -4.5, 1.46], ["Al", 7.49, -10.47, -7.49], ["Al", 4.46, -13.41, 1.47], ["Al", 4.47, -1.44, -1.45], ["Al", 4.46, -1.46, 1.5], ["Al", 7.45, -16.45, -4.43], ["Al", 7.42, -13.44, -4.47], ["Al", 7.47, -13.42, -1.51], ["Al", 7.5, -10.46, -4.48], ["Al", 7.46, -10.44, -1.45], ["Al", 7.51, -10.44, 1.46], ["Al", 7.53, -10.46, 4.47], ["Al", 7.55, -7.48, -7.54], ["Al", 7.54, -7.49, -4.41], ["Al", 7.47, -7.47, -1.48], ["Al", 7.49, -7.51, 1.46], ["Al", 7.48, -7.52, 4.44], ["Al", 10.49, -13.48, -4.43], ["Al", 7.52, -4.51, -7.54], ["Al", 7.51, -4.51, -4.37], ["Al", 7.51, -4.51, -1.52], ["Al", 7.54, -4.49, 1.48], ["Al", 10.44, -10.4, -7.47], ["Al", 7.53, -13.42, 1.52], ["Al", 7.56, -1.48, -1.5], ["Al", 7.51, -1.46, 1.49], ["Al", 10.44, -7.48, -7.48], ["Al", 10.49, -4.5, -10.42], ["Al", 10.53, -13.44, -1.48], ["Al", 10.46, -10.38, -4.49], ["Al", 10.51, -10.43, -1.46], ["Al", 10.48, -10.47, 1.49], ["Al", 10.45, -10.41, 4.46], ["Al", 10.45, -7.48, -4.48], ["Al", 10.47, -7.47, -1.47], ["Al", 10.46, -7.46, 1.52], ["Al", 10.46, -7.54, 4.43], ["Al", 13.43, -13.52, -4.43], ["Al", 10.47, -4.52, -7.48], ["Al", 10.49, -4.53, -4.42], ["Al", 10.44, -4.52, -1.51], ["Al", 10.4, -4.55, 1.51], ["Al", 10.4, -4.49, 4.42], ["Al", 10.51, -1.46, -4.43], ["Al", 10.43, -1.47, -1.55], ["Al", 10.39, -1.46, 1.51], ["Al", 13.4, -7.41, -7.47], ["Al", 10.44, 1.54, 1.54], ["Al", 13.38, -13.45, -1.48], ["Al", 13.4, -10.4, -4.43], ["Al", 13.42, -10.42, -1.46], ["Al", 13.46, -10.47, 1.49], ["Al", 13.5, -10.42, 4.46], ["Al", 13.37, -7.47, -4.48], ["Al", 13.42, -7.51, -1.44], ["Al", 13.45, -7.46, 1.5], ["Al", 13.48, -7.52, 4.46], ["Al", 13.52, -7.53, 7.49], ["Al", 13.41, -4.52, -7.47], ["Al", 13.35, -4.53, -4.5], ["Al", 13.43, -4.54, -1.44], ["Al", 13.51, -4.55, 1.5], ["Al", 13.54, -4.52, 4.45], ["Al", 16.51, -10.46, -4.47], ["Al", 13.38, -1.43, -4.47], ["Al", 13.48, -1.43, -1.49], ["Al", 13.55, -1.45, 1.51], ["Al", 13.48, -1.47, 4.42], ["Al", 13.49, 1.55, 1.55], ["Al", 16.43, -4.48, -7.51], ["Al", 16.48, -13.46, -1.51], ["Al", 16.41, -10.42, -1.46], ["Al", 16.42, -10.45, 1.51], ["Al", 1.47, -13.42, 1.45], ["Al", 16.47, -7.47, -4.49], ["Al", 16.46, -7.48, -1.42], ["Al", 1.5, -10.48, -1.51], ["Al", 1.49, -10.47, 1.5], ["Al", 1.49, -10.45, 4.49], ["Al", 16.46, -4.53, -4.5], ["Al", 16.44, -4.57, -1.44], ["Al", 1.44, -7.52, -1.47], ["Al", 1.49, -7.49, 1.49], ["Al", 4.52, -13.47, -7.49], ["Al", 16.43, -1.44, -4.48], ["Al", 1.44, -4.41, -4.46], ["Al", 1.43, -4.47, -1.44], ["Al", 1.54, -4.52, 1.44], ["Al", 1.46, -1.44, -1.44], ["Al", 4.54, -7.43, -10.46], ["Ru", 17.92, -8.94, -5.97], ["Ru", 3.01, -17.89, -5.9], ["Ru", 2.98, -14.88, -5.91], ["Ru", 3.01, -11.97, -3.0], ["Ru", 2.99, -11.97, -0.01], ["Ru", 2.99, -11.97, 2.98], ["Ru", 3.02, -8.95, -5.99], ["Ru", 3.0, -8.96, -2.97], ["Ru", 2.97, -8.98, -0.02], ["Ru", 2.98, -8.99, 2.97], ["Ru", 2.95, -5.97, -8.9], ["Ru", 2.99, -6.0, -0.06], ["Ru", 2.99, -5.99, 2.95], ["Ru", 3.04, -3.04, -5.96], ["Ru", 3.01, -2.98, -0.04], ["Ru", 3.01, 0.02, 0.0], ["Ru", 5.98, -14.93, -5.94], ["Ru", 5.97, -14.93, -2.92], ["Ru", 5.99, -11.91, -5.97], ["Ru", 6.02, -11.93, -2.96], ["Ru", 6.01, -11.97, 0.04], ["Ru", 5.97, -8.96, -8.96], ["Ru", 6.01, -8.96, -2.98], ["Ru", 5.98, -8.98, 0.03], ["Ru", 5.96, -8.98, 3.0], ["Ru", 5.95, -5.98, -8.9], ["Ru", 5.94, -5.97, -2.99], ["Ru", 5.99, -5.96, 0.03], ["Ru", 5.96, -2.94, -2.98], ["Ru", 5.98, -3.03, 2.9], ["Ru", 6.01, 0.02, -0.03], ["Ru", 8.96, -14.91, -2.97], ["Ru", 9.0, -11.99, -5.97], ["Ru", 8.99, -11.98, -0.03], ["Ru", 8.98, -11.93, 2.96], ["Ru", 8.94, -8.97, -5.99], ["Ru", 8.98, -8.99, -2.96], ["Ru", 9.0, -8.97, -0.01], ["Ru", 8.96, -8.97, 2.97], ["Ru", 8.96, -8.95, 5.97], ["Ru", 8.98, -5.97, -8.99], ["Ru", 8.93, -5.96, -5.96], ["Ru", 8.99, -6.01, -2.97], ["Ru", 8.96, -6.0, 0.01], ["Ru", 8.93, -6.0, 3.02], ["Ru", 8.99, -2.99, -3.01], ["Ru", 9.01, -2.98, -0.02], ["Ru", 8.97, -2.99, 2.97], ["Ru", 9.01, 0.03, -0.01], ["Ru", 11.94, -14.94, -2.95], ["Ru", 11.96, -11.93, -3.01], ["Ru", 11.96, -11.94, 0.0], ["Ru", 11.97, -11.92, 3.04], ["Ru", 11.98, -8.98, -5.99], ["Ru", 11.96, -8.95, -2.97], ["Ru", 11.95, -8.95, 0.04], ["Ru", 11.97, -8.96, 2.98], ["Ru", 11.96, -8.95, 5.99], ["Ru", 11.95, -5.97, -8.95], ["Ru", 11.93, -5.99, -5.97], ["Ru", 11.98, -5.99, -2.94], ["Ru", 11.94, -5.95, 0.04], ["Ru", 11.95, -5.95, 3.03], ["Ru", 11.94, -3.0, -5.93], ["Ru", 12.0, -2.99, -2.93], ["Ru", 11.96, -0.01, 2.96], ["Ru", 14.94, -14.91, -2.93], ["Ru", 14.96, -12.0, -0.04], ["Ru", 14.96, -11.98, 2.96], ["Ru", 14.98, -8.95, -3.02], ["Ru", 14.95, -8.98, -0.01], ["Ru", 14.95, -8.96, 2.96], ["Ru", 14.97, -8.97, 5.97], ["Ru", 14.96, -6.0, -5.95], ["Ru", 14.94, -6.0, -0.02], ["Ru", 14.96, -6.02, 2.99], ["Ru", 14.92, -5.98, 5.98], ["Ru", 14.94, -2.99, -0.04], ["Ru", 14.93, -3.0, 2.98], ["Ru", 14.96, 0.03, 0.01], ["Ru", 14.99, 0.02, 3.02], ["Pt", 3.0, -14.93, -2.97], ["Pt", 3.02, -11.91, -5.96], ["Pt", 3.0, -8.96, -8.96], ["Pt", 2.99, -5.99, -5.94], ["Pt", 2.96, -5.98, -2.99], ["Pt", 2.99, -2.98, -2.97], ["Pt", 5.98, -11.94, 2.99], ["Pt", 5.98, -8.95, -5.98], ["Pt", 5.97, -8.97, 5.98], ["Pt", 6.0, -5.98, -5.94], ["Pt", 5.98, -6.01, 2.97], ["Pt", 6.0, -3.0, -5.94], ["Pt", 6.01, -2.97, -0.02], ["Pt", 9.01, -11.95, -2.99], ["Pt", 8.98, -3.0, -5.97], ["Pt", 11.95, -11.96, -5.96], ["Pt", 11.93, -5.98, 5.98], ["Pt", 11.96, -2.96, 0.03], ["Pt", 11.96, -2.99, 2.96], ["Pt", 11.97, 0.03, 0.03], ["Pt", 14.94, -11.93, -3.0], ["Pt", 14.95, -8.97, -5.98], ["Pt", 14.96, -6.0, -3.0], ["Pt", 14.93, -3.01, -5.94], ["Pt", 14.94, -3.02, -2.99]]}, "run_times": ["relaxations with the learned potential PET-MAD, and not DFT, 4 runs (212 atoms): 24 to 33 s each on 4 vCPUs (AMD EPYC).", "PBEsol relaxation, in VASP, 4 runs (212 atoms): 563 to 1,603 s each on 32 vCPUs (AMD EPYC).", "r²SCAN single point with optical matrix elements, in VASP, 6 runs (212 atoms): 1,900 to 4,207 s each on 32 vCPUs (AMD EPYC).", "PBEsol single point with optical matrix elements, in VASP, 6 runs (212 atoms): 965 to 2,095 s each on 32 vCPUs (AMD EPYC, Intel Xeon).", "LDA single point with optical matrix elements, in VASP, 6 runs (212 atoms): 1,950 to 2,289 s each on 32 vCPUs (AMD EPYC, Intel Xeon)."]}